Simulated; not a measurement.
{"material": "amorphous In₄₉Zn₂₂Sn₁₇W₁₂ oxide", "family": "amorphous oxide semiconductors", "design": {"base": "In", "second": "Zn", "second_percent": 22, "third": "Sn", "third_percent": 17, "fourth": "W", "fourth_percent": 12}, "nominal_atomic_percent": {"In": 18.46, "O": 62.34, "Sn": 6.4, "W": 4.52, "Zn": 8.29}, "method": "One cell of this glass, which learned potentials quenched from the melt and DFT then relaxed. One cell's values scatter about the glass's. Springs kept the hot anions from pairing. So fast a quench leaves more disorder than a real glass has, and the composition may really crystallise or unmix. VASP then calculated the cells in r²SCAN+rVV10 at one k-point, without spin. A cell counts as relaxed if no force is over 0.15 eV/Å. A learned potential proposes how the ions follow a strain or a field, and directions in which it slides are pinned. That can leave one cell's modulus a fifth too high. The moduli are Voigt's averages, an upper bound. Neighbours are counted within 1.32 times the cation's usual distance to its three nearest anions, and their means are over the cations. The mean bond length averages each kind of bond's median. The formation energy is from the elements' crystals and molecules, whose runs had their own cutoff and k-meshes, with no correction. The electrons' responses are plain r²SCAN's. The spectrum is of independent electrons on a finer mesh, with the empty bands raised by HSE06's shift. Tauc's line is fitted where α is 30,000 to 200,000 per cm, and no gap is given where it ends well below the cells' lowest transitions. The index is at 633 nm, from ε∞ in a finite field, with that spectrum's dispersion.", "check_against_measurements": {"summary": "Against measurements on dense films and bulk glasses of oxides and oxynitrides, this method's mean error, and its root-mean-square error in a change, were: density 1% low and 5% (45 cases); Young's modulus 18% low and 21% (29 cases); index 1% high and 3% (34 cases); dielectric constant κ 3% low and 37% (76 cases); Tauc gap 13% low and 23% (31 cases, and 1 with no value). Over amorphous materials of all sorts, they were 1% high and 2% for 50 bond lengths, and 1% high and 13% for 53 coordination numbers. No formation energy or thermal conductivity was compared.", "properties": {"density": {"bar": "met", "least_change_taken_as_resolved": "12%"}, "Young's modulus": {"bar": "missed, with an error in a change of 21% (23% among films), against a bar of 11% and 64% for predicting no change", "least_change_taken_as_resolved": "26%"}, "refractive index": {"bar": "missed, with an error in a change of 4.1% among films, against a bar of 3.5% and 19% for predicting no change", "least_change_taken_as_resolved": "7%"}, "dielectric constant κ": {"bar": "missed, with an error in a change of 37% (45% among films), against a bar of 15% and 90% for predicting no change", "least_change_taken_as_resolved": "57%"}, "mean bond length": {"bar": "missed, with an error in a change of 2.7% among films, against a bar of 2% and 22% for predicting no change", "least_change_taken_as_resolved": "4%"}, "mean coordination number": {"bar": "missed, with an error in a change of 13% (15% among films), against a bar of 10% and 69% for predicting no change", "least_change_taken_as_resolved": "17%"}}}, "atoms_in_the_cell": {"In": 18, "O": 62, "Sn": 6, "W": 5, "Zn": 8}, "density_g_per_cm3": 6.578, "youngs_modulus_gpa": 95.479, "mean_coordination": 5.351, "mean_bond_length_angstrom": 2.07, "formation_energy_ev_per_atom": -1.84, "bulk_modulus_gpa": 89.974, "shear_modulus_gpa": 36.081, "failures": [], "structure_from_the_learned_potential": {"cubic_cell_side_angstrom": 10.977, "positions_angstrom": {"In": [[5.704, 2.456, 5.337], [7.681, 1.764, 3.163], [6.017, 7.418, 8.103], [8.667, 9.062, 2.694], [3.118, 5.466, 7.545], [4.478, 10.893, 3.802], [8.359, 0.356, 0.375], [7.228, 5.232, 2.879], [5.508, 3.647, 8.032], [1.739, 8.877, 3.018], [2.768, 0.299, 1.201], [5.716, 9.063, 1.021], [3.296, 8.423, 10.13], [8.915, 9.766, 8.689], [2.257, 2.838, 4.729], [0.156, 8.895, 0.165], [0.522, 3.781, 7.711], [1.527, 5.93, 4.51]], "O": [[7.18, 3.948, 6.582], [7.777, 6.34, 7.652], [4.706, 10.757, 1.736], [2.877, 4.504, 3.557], [10.501, 10.406, 5.219], [3.51, 4.884, 0.348], [6.363, 1.634, 7.38], [7.094, 9.232, 7.869], [4.945, 5.552, 8.655], [5.559, 7.368, 5.994], [7.25, 1.967, 1.079], [1.597, 0.359, 9.187], [5.308, 6.081, 3.263], [2.28, 6.939, 2.766], [10.77, 5.426, 3.402], [0.462, 1.788, 4.198], [9.278, 2.286, 10.151], [10.755, 9.375, 2.231], [9.219, 5.251, 10.755], [1.185, 2.846, 9.494], [7.463, 0.395, 9.39], [8.553, 6.819, 2.004], [9.465, 3.752, 7.477], [6.626, 5.016, 0.807], [3.823, 1.603, 4.915], [9.009, 0.309, 2.446], [1.327, 8.318, 9.4], [0.028, 6.861, 0.93], [4.89, 9.911, 6.642], [1.324, 5.49, 8.754], [2.178, 9.302, 0.763], [7.849, 9.205, 0.614], [10.077, 10.576, 10.296], [2.182, 9.439, 6.594], [6.551, 8.966, 2.989], [6.619, 3.444, 3.743], [6.507, 7.257, 10.135], [8.185, 5.691, 4.849], [0.735, 1.876, 6.745], [4.025, 0.819, 8.197], [10.214, 6.297, 6.658], [6.331, 0.69, 4.358], [0.776, 7.887, 4.668], [8.936, 1.956, 5.04], [9.401, 0.74, 7.41], [3.381, 3.364, 8.423], [8.534, 8.485, 4.742], [1.628, 4.41, 6.049], [3.81, 8.911, 4.411], [0.928, 1.205, 1.1], [4.369, 7.396, 0.729], [8.932, 4.036, 2.029], [10.46, 8.941, 7.526], [3.08, 6.727, 5.853], [4.95, 9.767, 9.966], [2.282, 10.844, 3.23], [3.863, 7.85, 8.093], [4.563, 4.164, 6.167], [3.552, 1.757, 10.778], [9.566, 7.899, 9.761], [0.623, 4.223, 1.019], [7.079, 3.427, 9.341]], "Sn": [[8.237, 2.095, 8.332], [3.693, 5.792, 2.098], [8.239, 7.032, 0.004], [10.185, 8.252, 5.71], [7.979, 3.631, 0.191], [5.785, 10.735, 8.341]], "W": [[10.392, 1.147, 5.661], [10.39, 5.332, 1.662], [8.499, 5.21, 6.528], [3.696, 8.614, 6.216], [2.842, 1.729, 9.183]], "Zn": [[0.054, 1.437, 10.422], [10.968, 7.014, 8.595], [0.054, 0.498, 2.636], [1.819, 4.509, 10.498], [6.584, 8.217, 4.691], [4.816, 5.704, 5.071], [1.134, 9.824, 8.14], [5.219, 5.741, 10.625]]}}, "structure_relaxed_by_dft": {"cubic_cell_side_angstrom": 10.959, "positions_angstrom": {"In": [[5.731, 2.448, 5.342], [7.682, 1.772, 3.15], [6.016, 7.404, 8.116], [8.664, 9.062, 2.705], [3.089, 5.409, 7.488], [4.519, 10.852, 3.828], [8.342, 0.354, 0.362], [7.179, 5.228, 2.873], [5.489, 3.663, 8.023], [1.771, 8.865, 3.032], [2.797, 0.339, 1.24], [5.713, 9.047, 1.029], [3.305, 8.433, 10.126], [8.93, 9.768, 8.648], [2.28, 2.808, 4.694], [0.187, 8.917, 0.176], [0.499, 3.756, 7.688], [1.515, 5.904, 4.486]], "O": [[7.159, 3.918, 6.561], [7.76, 6.297, 7.683], [4.733, 10.753, 1.75], [2.871, 4.477, 3.527], [10.465, 10.374, 5.192], [3.481, 4.88, 0.343], [6.356, 1.622, 7.364], [7.108, 9.202, 7.842], [4.897, 5.573, 8.635], [5.544, 7.359, 6.009], [7.21, 1.94, 1.071], [1.612, 0.334, 9.209], [5.281, 6.104, 3.271], [2.243, 6.913, 2.726], [10.72, 5.417, 3.401], [0.476, 1.776, 4.199], [9.248, 2.298, 10.13], [10.752, 9.356, 2.252], [9.153, 5.246, 10.753], [1.174, 2.831, 9.471], [7.455, 0.395, 9.361], [8.512, 6.785, 2.009], [9.427, 3.732, 7.461], [6.509, 4.911, 0.851], [3.858, 1.6, 4.914], [8.995, 0.308, 2.43], [1.345, 8.295, 9.401], [10.91, 6.886, 0.92], [4.927, 9.932, 6.558], [1.308, 5.475, 8.71], [2.206, 9.32, 0.781], [7.859, 9.18, 0.618], [10.07, 10.569, 10.279], [2.199, 9.468, 6.56], [6.546, 8.947, 2.986], [6.586, 3.434, 3.724], [6.515, 7.212, 10.144], [8.075, 5.723, 4.849], [0.726, 1.845, 6.752], [4.035, 0.798, 8.211], [10.178, 6.262, 6.603], [6.372, 0.673, 4.37], [0.79, 7.867, 4.664], [8.928, 1.985, 5.02], [9.369, 0.727, 7.378], [3.368, 3.353, 8.402], [8.513, 8.476, 4.742], [1.606, 4.372, 6.014], [3.819, 8.858, 4.383], [0.937, 1.201, 1.119], [4.362, 7.386, 0.732], [8.897, 4.015, 2.027], [10.478, 8.902, 7.509], [3.053, 6.726, 5.855], [4.989, 9.737, 9.945], [2.313, 10.838, 3.26], [3.886, 7.928, 8.072], [4.542, 4.167, 6.159], [3.555, 1.775, 10.773], [9.566, 7.906, 9.709], [0.598, 4.244, 0.995], [7.05, 3.431, 9.323]], "Sn": [[8.218, 2.102, 8.307], [3.687, 5.779, 2.093], [8.272, 7.078, 0.004], [10.176, 8.24, 5.69], [7.918, 3.618, 0.196], [5.79, 10.707, 8.298]], "W": [[10.369, 1.139, 5.645], [10.328, 5.331, 1.655], [8.469, 5.205, 6.506], [3.711, 8.608, 6.208], [2.835, 1.72, 9.174]], "Zn": [[0.048, 1.461, 10.44], [0.007, 7.005, 8.583], [0.059, 0.484, 2.648], [1.811, 4.503, 10.459], [6.571, 8.205, 4.697], [4.821, 5.712, 5.079], [1.169, 9.802, 8.123], [5.204, 5.719, 10.608]]}}, "run_times": ["melt and quench on the learned potential PET-MAD-S 1.6 (with VASP's single points, to correct its pressure), 6 runs (97 to 99 atoms): 2,234 to 5,220 s each on 16 vCPUs (AMD EPYC).", "r²SCAN+rVV10 relaxation in VASP, 6 runs (97 to 99 atoms): 1,545 to 6,460 s each on 16 vCPUs (AMD EPYC, Intel Xeon).", "r²SCAN response to a field in VASP, 3 runs (98 to 99 atoms): 1,179 to 3,066 s each on 16 vCPUs (AMD EPYC, Intel Xeon).", "r²SCAN+rVV10 force constants in VASP, 3 runs (98 to 99 atoms): 824 to 2,113 s each on 16 vCPUs (AMD EPYC).", "r²SCAN+rVV10 elastic constants in VASP, 5 runs (98 to 99 atoms): 1,846 to 4,273 s each on 16 vCPUs (AMD EPYC, Intel Xeon).", "HSE06 levels in VASP, 3 runs (98 to 99 atoms): 214 to 452 s each on 16 vCPUs (AMD EPYC, Intel Xeon).", "r²SCAN optical spectrum in VASP, 3 runs (98 to 99 atoms): 786 to 2,222 s each on 16 vCPUs (AMD EPYC, Intel Xeon)."]}